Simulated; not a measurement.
{"formula": "TlInTe2", "space_group": "I4/mcm", "property": "relaxed structure and ground state", "method": {"name": "r²SCAN", "program": "dft", "spin_orbit_shift_from": {"band gap": "r²SCAN+SOC", "formation energy": "r²SCAN+SOC"}, "in_general": "The crystal is relaxed with density functional theory in a plane-wave PAW code, using r²SCAN, a meta-GGA functional, with spin. DFT starts from a learned potential's guess (PET-MAD or PET-OMat) where that lies near the starting structure, and from the starting structure too where the guess goes far. A few collinear magnetic orders are tried wherever a moment survives, and the relaxation keeps the starting symmetry unless such an order lowers it. All this is at 0 K, for perfectly ordered crystals, without zero-point energy, spin–orbit coupling, a Hubbard U or long-range dispersion forces."}, "structure": {"cell": {"a": 8.657, "c": 7.278}, "sites": [["Tl", "4a", 0, 0, 0.25], ["In", "4b", 0, 0.5, 0.25], ["Te", "8h", 0.1772, 0.6772, 0]], "relaxed_in": "r²SCAN", "starting_structure": "a measured one from the Crystallography Open Database", "before_relaxation": {"space_group": "I4/mcm", "cell": {"a": 8.478, "c": 7.185}, "sites": [["Tl", "4a", 0, 0, 0.25], ["In", "4b", 0, 0.5, 0.25], ["Te", "8h", 0.18, 0.68, 0]]}}, "values": {"volume_Å3_per_atom": 34.09, "density_g_per_cm3": 6.99, "formation_energy_eV_per_atom": -0.494, "cohesive_energy_eV_per_atom": 2.75, "band_gap_eV": 0.92, "least_direct_gap_eV": 1.07, "formation_energy_with_spin_orbit_eV_per_atom": -0.454, "band_gap_with_spin_orbit_eV": 0.82, "magnetic_order": "none"}, "measured": ["Measured at an unlisted temperature: a = 8.478 Å and c = 7.185 Å (Banys et al., Materials Letters 9, 269, 1990; COD 1537729). The relaxed volume is 5.6% larger. In the measured cell, the relaxed fractional coordinates put every atom within 0.04 Å of its measured place."], "notes_on_the_results": {"notes": ["Relaxed TlInTe₂: space group I4/mcm, 8 atoms in the primitive cell, 34.09 Å³ per atom, 6.99 g/cm³", "Neighbours: Tl has 2 Tl at 3.64 Å and 8 Te at 3.67 Å. In has 4 Te at 2.83 Å [InTe₄ tetrahedron, angles 100 to 114°]. Te has 2 In at 2.83 Å (80° apart) and 4 Tl at 3.67 Å. The shortest In–In distance is 3.64 Å.", "Formation energy: −0.494 eV per atom, from hcp Tl (space group P6_3/mmc), tetragonal In (space group I4/mmm) and trigonal Te (space group P3_121).", "Magnetism: no moments survive from a start with parallel spins.", "Band gap (r²SCAN): 0.92 eV, indirect, from the zone-boundary point k = (1, 0, 0) to a point near k = (0.5, 0.5, 0.25). The least direct gap is 1.07 eV, at a point near k = (1, 0, 0.1). Here k is in the reciprocal axes of the conventional cell.", "Band gap in r²SCAN, with spin–orbit coupling: 0.82 eV, against 0.92 eV without it. With it the least direct gap is 0.85 eV.", "In r²SCAN the coupling raises the formation energy by 0.040 eV per atom, to −0.454."]}, "run_times": {"this_calculation": ["r²SCAN single point, 2 runs (8 atoms): 4 s (3×3×3 k-mesh) and 27 s (32 k-points, spin-polarised) on 4 vCPUs.", "r²SCAN relaxation, 2 runs (8 atoms): 29 s (32 k-points, 6 steps) and 59 s (144 k-points, 5 steps) on 4 vCPUs (Intel Xeon).", "r²SCAN single point with band energies, 3 runs (8 atoms, 32 k-points): from 7 s (bands at 23 k-points) to 10 s (bands at 36 k-points) on 4 vCPUs (AMD EPYC), summing to 26 s.", "r²SCAN+SOC single point with band energies (8 atoms, 3×3×3 k-mesh, bands at 10 k-points): 48 s on 4 vCPUs (AMD EPYC).", "Together these used 13 vCPU-minutes."]}}